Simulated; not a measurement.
{"step": "H in the O vacancy → the vacancy + H on a nearby anion, in a cell of charge +1", "site": "a vacancy of O", "place": "0.4 Å into the amorphous SiO₂ from interface 3, the second interface of SiO₂ with HfO₂", "stack": "HfO₂/SiO₂ on Si(001)", "series": ["the step H in the O vacancy → the vacancy + H on a nearby anion, in a cell of charge +1, at the O vacancy of amorphous SiO₂ in a stack of HfO₂/SiO₂ on Si(001), by its depth at interface 3, the second interface of SiO₂ with HfO₂"], "model": "The clean cell has 289 atoms and is 10.9 × 10.9 Å in the plane. It repeats 16 Å of Si, 6 Å of amorphous SiO₂, 10 Å of amorphous HfO₂ and 6 Å of amorphous SiO₂, with no vacuum. The cell is a periodic stack of 16 Å of Si(001), at its own r²SCAN lattice in the plane, and 10 Å of amorphous HfO₂, of about 9.5 g/cm³, with 6 Å of amorphous SiO₂ between them on each side. The channel's two faces have 24 Si–O and 4 Si–H bonds, and 2 Si–Si between their own atoms. The film has just enough oxygen to close every shell. The learned potentials NEP89 and PET-MAD melted the film and cooled it over about 160 ps, with restraints that kept the faces' chosen bonds, the layers and a small dipole, and kept it from crystallising. It was chosen from several such quenches for a clean gap and a weak field in the channel, in r²SCAN. r²SCAN made and undid 24 defects in it, to let it settle, and relaxed its atoms and its period. A real interface has many local structures, and this is only one model.", "method": "Plane-wave PAW DFT in our DFT code, with waves that fade out about a cutoff of 510 eV and end at 561, the one k-point (¼, ¼, ¼) and 0.01 eV of Gaussian smearing. A model of springs sketched routes for this step, with its possible partners and the sides from which they meet. A learned potential followed those, and proposed 4 routes. The meta-GGA r²SCAN took a single point at each one's top, and relaxed the ends of the lowest 2, with all atoms free in a fixed lattice. It ran a climbing-image nudged elastic band of five inner images on 2 of them, and the one with about the lowest top is given, with a preference for the named bonds and for low ends. The screened hybrid HSE06 then relaxed that route's ends and band again. The values in the double range-separated hybrid HISS are single points on HSE06's structures. A charge's periodic images are removed by this study's own solution of Komsa and Pasquarello's model for layered dielectrics. A band edge is the bulk's in the same functional, lined up by the potential in its layer. Every functional's start, top and end were solved with a search for lower electronic states. This is one step at one site of one model, and another mechanism can be lower. The energies have no vibrations, tunnelling or temperature.", "known_errors": "Against 10 measured activation energies of H₂'s reaction with dangling bonds and of the H's loss, with zero-point terms, HSE06 was 0.35 eV off on average (16% of their size). That missed our marks, but beat predicting no change between like cases. The others' mean misses were: HISS 0.36 eV (17%), r²SCAN 0.39 eV (18%). At the Si and Ge of a channel, its barriers counted from H₂ in the gas were on average 0.33 eV too low (21%), and its energies to free an H atom 0.48 eV too high (18%). Some of the measured barriers count from H₂ dissolved in the oxide, which could move that first error by 0.1 eV (6%) either way. Those are all in Si, SiGe, SiC or SiO₂, and no other material's, passivant's or step's energy was checked. In 162 cases drawn at random, a wider search from another seed found a top over 0.1 eV lower in r²SCAN for 11, by up to 1.05 eV (65% of its barrier). In 124 cases, VASP's r²SCAN barrier on the same structures differed by 0.01 eV on average (0.9%).", "conventions": "The reaction energy is the end's less the start's. Each is this route's own local minimum, with the reactants or the products side by side, and their lowest form can lie well under it. Atoms keep their numbers in the clean stack, but for added ones and the site's own H, which follow those, and z runs across the layers. Each near atom is given in one periodic image, so a bond may cross the cell's edge. An IAO charge is an atom's charge in our DFT code's intrinsic atomic orbitals. This thin cell's gap is wider than the bulk's, so it can hold a carrier on atoms that it would leave in a thick layer.", "bonds_in_HSE06": {"broken": ["Hf170–H290", "Si222–H290"], "formed": ["Hf170–Si222", "O248–H290"]}, "barrier_eV": {"HSE06": 2.01, "HISS": 2.23, "r²SCAN": 2.03}, "reverse_barrier_eV": {"HSE06": 0.97, "HISS": 1.04, "r²SCAN": 0.87}, "reaction_energy_eV": {"HSE06": 1.04, "HISS": 1.19, "r²SCAN": 1.16}, "agreement_of_the_functionals": {"spread_of_the_barrier": "0.22 eV, or 11% of HSE06's barrier", "all_give_the_reaction_energy_one_sign": true}, "paths": {"HSE06": {"distance_along_it_angstrom": [0.0, 0.65, 1.31, 2.09, 2.71, 3.38, 3.94], "uncorrected_energy_eV": [0.0, 0.14, 0.75, 2.02, 1.69, 1.24, 1.08], "lengths_angstrom": {"Hf170–Si222": [3.43, 3.48, 3.5, 3.36, 3.26, 3.12, 3.04], "Hf170–H290": [2.23, 2.13, 2.06, 2.11, 2.35, 2.67, 2.83], "Si222–H290": [1.49, 1.48, 1.47, 1.75, 2.13, 2.57, 2.81], "O248–H290": [2.79, 2.54, 2.02, 1.22, 0.98, 0.97, 1.0]}}, "r²SCAN": {"distance_along_it_angstrom": [0.0, 0.65, 1.43, 2.11, 2.76, 3.38, 3.9], "uncorrected_energy_eV": [0.0, 0.14, 0.96, 2.04, 1.77, 1.34, 1.21], "lengths_angstrom": {"Hf170–Si222": [3.42, 3.48, 3.49, 3.37, 3.26, 3.12, 3.04], "Hf170–H290": [2.23, 2.13, 2.07, 2.12, 2.36, 2.68, 2.83], "Si222–H290": [1.49, 1.48, 1.48, 1.76, 2.17, 2.6, 2.82], "O248–H290": [2.78, 2.53, 1.91, 1.2, 0.98, 0.98, 1.0]}}}, "hydrogen's_vibrations_in_r²SCAN": {"moving_atoms_with_all_others_held": ["H290"], "harmonic_modes_per_cm": {"start": [824, 964, 2152], "top": ["918i", 897, 1648], "end": [1058, 1096, 2861]}, "zero_point_energy_to_add_eV": {"barrier": {"H": -0.086, "D": -0.061}, "reverse_barrier": {"H": -0.153, "D": -0.108}, "reaction_energy": {"H": 0.067, "D": 0.047}}}, "rates": {"about": "Estimates as (kT/h) exp(−barrier/kT), with any zero-point term above, and with no entropy or tunnelling. They are for atoms that already lie as at that end, so the supply of a reactant isn't in them. A barrier under 0.15 eV has none, nor has a path with no top between its ends, or an end that is held or that lies over a dip. The isotope ratio is from the harmonic partition functions of the modes above. An error of 0.1 eV is a factor of 18 at 125 °C, and of 6 at 400 °C.", "forward at 125 °C": {"log10_per_second": {"HSE06": -11.4, "HISS": -14.2, "r²SCAN": -11.7}, "spread_in_decades": 2.8, "rate_over_that_with_D_for_every_moving_H": 2.2}, "forward at 400 °C": {"log10_per_second": {"HSE06": -1.3, "HISS": -2.9, "r²SCAN": -1.4}, "spread_in_decades": 1.6, "rate_over_that_with_D_for_every_moving_H": 1.7}, "reverse at 125 °C": {"log10_per_second": {"HSE06": 2.6, "HISS": 1.7, "r²SCAN": 3.8}, "spread_in_decades": 2.1, "rate_over_that_with_D_for_every_moving_H": 3.7}, "reverse at 400 °C": {"log10_per_second": {"HSE06": 7.0, "HISS": 6.5, "r²SCAN": 7.8}, "spread_in_decades": 1.3, "rate_over_that_with_D_for_every_moving_H": 2.3}}, "electrons_in_HSE06": {"gap of Si, eV": 1.13, "start": {"iao_charges": {"H290": -0.23, "Si222": 1.56, "Hf170": 1.59, "Hf278": 1.61, "O248": -0.81}}, "top": {"iao_charges": {"H290": 0.13, "Si222": 1.21, "Hf170": 1.55, "Hf278": 1.59, "O248": -0.78}, "localised orbitals over the valence edge of Si": [{"eV": -2.36, "spin": "both", "filling": 1.0, "largest_shares": {"H290": 0.19, "Si222": 0.18, "O248": 0.13, "O191": 0.07}}]}, "end": {"iao_charges": {"H290": 0.37, "Si222": 1.01, "Hf170": 1.51, "Hf278": 1.54, "O248": -0.76}, "localised orbitals over the valence edge of Si": [{"eV": -1.93, "spin": "both", "filling": 1.0, "largest_shares": {"Si222": 0.33, "Hf170": 0.09, "O191": 0.07}}]}}, "ends_in_HSE06": {"start": [{"atom": "H290", "bonds_angstrom": {"Si222": 1.493, "Hf170": 2.23}, "bond_angles_degrees": [133.3]}, {"atom": "Si222", "bonds_angstrom": {"H290": 1.493, "O178": 1.605, "O191": 1.606, "O258": 1.638}, "bond_angles_degrees": [105.6, 105.8, 105.9, 108.0, 114.8, 116.2]}, {"atom": "Hf170", "bonds_angstrom": {"O171": 1.971, "O207": 1.979, "O162": 1.985, "O248": 2.172, "O184": 2.207, "H290": 2.23}}, {"atom": "Hf278", "bonds_angstrom": {"O157": 1.964, "O235": 2.035, "O184": 2.072, "O226": 2.095, "O145": 2.1, "O191": 2.179}}, {"atom": "O248", "bonds_angstrom": {"Hf287": 2.102, "Hf150": 2.107, "Hf170": 2.172}, "bond_angles_degrees": [98.0, 98.5, 148.2]}], "end": [{"atom": "H290", "bonds_angstrom": {"O248": 0.996}}, {"atom": "Si222", "bonds_angstrom": {"O178": 1.677, "O191": 1.684, "O258": 1.707, "Hf170": 3.037}, "bond_angles_degrees": [96.7, 98.4, 102.6, 107.7, 115.1, 133.3]}, {"atom": "Hf170", "bonds_angstrom": {"O171": 1.939, "O162": 1.978, "O207": 2.034, "O184": 2.178, "O248": 2.398, "Si222": 3.037}}, {"atom": "Hf278", "bonds_angstrom": {"O157": 1.948, "O235": 2.044, "O184": 2.054, "O226": 2.151, "O191": 2.17, "O145": 2.216}}, {"atom": "O248", "bonds_angstrom": {"H290": 0.996, "Hf150": 2.194, "Hf287": 2.201, "Hf170": 2.398}, "bond_angles_degrees": [96.1, 98.1, 105.4, 109.5, 112.5, 131.8]}]}, "near_atoms_in_HSE06_angstrom": {"start": {"H290": [-0.41, -0.28, 1.58], "O248": [-0.02, 0.76, -0.98], "Si222": [-0.57, -1.57, 0.86], "Hf170": [0.05, 1.8, 0.92], "O178": [-1.58, -1.52, -0.39], "O184": [2.07, 0.93, 1.1], "O191": [0.91, -2.09, 0.54], "O162": [-1.93, 1.71, 0.98], "Hf150": [-1.16, -0.3, -2.4], "O226": [2.88, -1.12, -0.77], "Hf278": [2.66, -1.04, 1.31], "O207": [0.67, 3.24, -0.3], "Hf287": [0.61, 2.35, -2.21], "O258": [-1.25, -2.6, 1.93], "O124": [1.71, 0.74, -3.09], "O261": [-1.14, 1.75, -3.08], "O171": [0.06, 2.51, 2.76], "O157": [2.05, -0.95, 3.18], "Hf202": [2.1, -3.17, -0.94], "O167": [1.97, -2.34, -2.8], "Hf136": [3.16, -0.7, -2.69], "Si131": [-1.11, -2.75, 3.6], "O213": [-1.47, -1.26, 4.1], "O177": [-1.89, 1.29, 4.06], "O180": [0.65, 0.8, 4.58], "Si154": [-0.41, 1.97, 4.21], "O147": [-1.24, 4.8, 1.1]}, "top, those over 0.1 Å from the start": {"H290": [0.0, 0.0, 0.0], "O248": [-0.02, 0.67, -1.02], "Si222": [-0.48, -1.48, 0.79], "Hf170": [0.06, 1.82, 1.07], "O178": [-1.54, -1.6, -0.47], "O191": [0.92, -2.33, 0.58], "O226": [2.74, -1.06, -0.78], "O258": [-1.26, -2.39, 1.94], "O171": [0.04, 2.61, 2.84], "O213": [-1.46, -1.21, 4.19]}, "end, those over 0.1 Å from the start": {"H290": [1.12, -0.01, -0.98], "O248": [0.27, 0.52, -1.05], "Si222": [-0.49, -1.36, 0.9], "Hf170": [0.02, 1.63, 1.06], "O191": [0.87, -2.3, 0.59], "O162": [-1.95, 1.59, 0.93], "Hf150": [-1.18, -0.42, -2.39], "O226": [2.54, -0.94, -0.82], "Hf278": [2.47, -1.03, 1.32], "O207": [0.55, 3.06, -0.29], "O258": [-1.33, -2.46, 1.9], "O261": [-1.12, 1.64, -2.91]}}, "other_routes_in_r²SCAN": ["Its top lies 0.08 eV over the given one's."], "run_times": ["r²SCAN relaxation in our DFT code (289 atoms): 156 s on 16 vCPUs (AMD EPYC).", "r²SCAN single point with a search for lower states in our DFT code, 4 runs (289 atoms): 184 to 380 s each on 32 vCPUs (AMD EPYC).", "sketches of the reaction's routes from a model of springs: 4 s on 2 vCPUs (AMD EPYC).", "searches for saddles and their ends with a learned potential, and not DFT (289 atoms): 38 s on one shared H100.", "r²SCAN single point in our DFT code, 4 runs (289 atoms): 99 to 267 s each on 16 vCPUs (Intel Xeon).", "r²SCAN relaxation of a reaction's end in our DFT code, 4 runs (289 atoms): 163 to 400 s each on 16 vCPUs (AMD EPYC, Intel Xeon).", "r²SCAN elastic band in our DFT code, 2 runs (289 atoms): 1,297 to 1,679 s each on 32 vCPUs (AMD EPYC, Intel Xeon).", "HSE06 relaxation in our DFT code (289 atoms): 481 s on 32 vCPUs (AMD EPYC).", "HSE06 single point with a search for lower states in our DFT code, 4 runs (289 atoms): 74 s each on one H100.", "HSE06 relaxation of a reaction's end in our DFT code, 2 runs (289 atoms): 21 to 29 s each on one H100.", "HSE06 elastic band in our DFT code (289 atoms): 139 s on one H100.", "HISS single point with a search for lower states in our DFT code, 3 runs (289 atoms): 93 to 99 s each on one H100.", "HISS single point with a search for lower states in our DFT code (289 atoms): 100 s on one H200.", "r²SCAN displacements of hydrogen in our DFT code, 3 runs (289 atoms): 265 to 742 s each on 16 vCPUs (AMD EPYC, Intel Xeon)."]}